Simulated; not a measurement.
{"formula": "WMoTeSeS2", "space_group": "P3m1", "property": "lattice thermal conductivity", "of": {"temperature_K": 600}, "method": {"name": "the phonons' Boltzmann equation with three-phonon, four-phonon and isotope scattering but none by electrons, and wave-like tunnelling between branches, on forces from r²SCAN+rVV10", "program": "The DFT code, phono3py 4.13 and FourPhonon 1.3, with our own scripts for the force constants", "known_error": "In our test of r²SCAN+rVV10 near 300 K on 14 crystals of layers or chains, and none of molecules, it was typically a factor of 1.4 from the measured value, and mostly too high. None of those was a metal or a magnet, or held hydrogen."}, "notes": ["W and Mo are ordered here on sites with like surroundings, over which a real sample may mix them at random. The conductivity is the ordered model's. Scattering by disorder is left out, so the disordered alloy's may be several times lower, above all where it mixes unlike masses.", "The conductivity is a mean over directions, for the perfect lattice as it is at 0 K, whether or not that survives to this temperature.", "The force constants were fitted to the forces in 118 randomly displaced supercells, without the long-range forces of Born charges, which need a gap.", "Across weak bonds the value is the least sure: in three layered crystals, other random supercells moved it by 11 to 24%, and the ratio of the best direction to the worst by up to 37%.", "The strongest bonds set the cubic forces' share, which says little of a loosely held atom.", "The carriers' medians are weighted by the heat that each mode carries, and that of the free path needn't be the product of the other two. These medians follow whichever modes still carry the heat, so more scattering can raise them.", "The carriers' speed along a direction is only its part that way, and the figures that name no direction are of the mean.", "Branches are counted from the lowest at each wavevector.", "The phonons' mesh has 675 wavevectors, and a listed mode's share of the heat is that of all its equivalent wavevectors together. The modes nearest Γ also stand for the longer waves that the mesh misses, so their shares, and those of the lowest frequencies, depend on the mesh.", "The grains' walls are taken to scatter every phonon. The values by axis within one grain include tunnelling.", "An element's sites are numbered in the order in which the structure lists them.", "The heat capacity and the diffusivity too are the vibrations' alone.", "The supercells' electrons are smeared by 0.2 eV, which weakens any anomaly that comes from the Fermi surface.", "Wavevectors q are in the reciprocal axes of the conventional cell.", "The values leave out spin–orbit coupling."], "caution": "Some of these results are doubtful; see the notes after them.", "structure": {"cell": {"a": 3.288, "c": 26.155}, "sites": [["W", "1a", 0, 0, 0], ["W", "1b", "1/3", "2/3", 0.2579], ["Mo", "1a", 0, 0, 0.5145], ["Mo", "1b", "1/3", "2/3", 0.7569], ["Te", "1a", 0, 0, 0.1851], ["Te", "1a", 0, 0, 0.3308], ["Se", "1a", 0, 0, 0.6933], ["Se", "1a", 0, 0, 0.8204], ["S", "1b", "1/3", "2/3", 0.0583], ["S", "1b", "1/3", "2/3", 0.4564], ["S", "1b", "1/3", "2/3", 0.5726], ["S", "1b", "1/3", "2/3", 0.9417]], "relaxed_in": "r²SCAN+rVV10", "starting_structure": "a calculated one from the Alexandria database"}, "values": {"conductivity_W_per_m_K": 20, "conductivity_by_axis_W_per_m_K": {"a": 30, "b": 30, "c": 0.38}, "isotopically_pure_conductivity_W_per_m_K": 22, "conductivity_in_100_nm_grains_W_per_m_K": 12, "conductivity_by_axis_within_one_100_nm_grain_W_per_m_K": {"a": 18, "b": 18, "c": 0.17}, "frequency_below_which_heat_is_carried_in_100_nm_grains_cm-1": {"50%": 98, "90%": 151}, "percent_of_heat_by_the_lowest_three_branches_in_100_nm_grains": 18, "lattice_thermal_diffusivity_mm2_per_s": 10, "isochoric_heat_capacity_MJ_per_m3_K": 1.97, "heat_carriers": {"median_free_path_nm": 82, "median_speed_km_per_s": 2.7, "median_lifetime_ps": 19, "percent_of_heat_capacity_that_carries_half_the_heat": 4.6}, "heat_carriers_along_the_best_direction": {"median_speed_km_per_s": 2.3, "median_lifetime_ps": 18, "percent_of_heat_capacity_that_carries_half_the_heat": 2.9}, "heat_carriers_along_the_worst_direction": {"median_speed_km_per_s": 1.3, "median_lifetime_ps": 67, "percent_of_heat_capacity_that_carries_half_the_heat": 0.03}, "frequency_below_which_heat_is_carried_cm-1": {"50%": 88, "90%": 141}, "percent_of_heat_by_frequency_cm-1": {"0 to 40": 13, "40 to 60": 15, "60 to 80": 15, "80 to 100": 17, "100 to 120": 18, "120 to 140": 12, "140 to 160": 6, "over 160": 4}, "percent_of_heat_by_branch": {"1": 5, "2": 7, "3": 6, "4": 7, "5": 8, "6": 7, "7 to 36": 60}, "modes_that_carry_the_most_heat": [{"branch": 7, "at": "q = (1/15, 0, 0)", "equivalent_wavevectors": 6, "frequency_cm-1": 39, "speed_km_per_s": 3.6, "lifetime_ps": 55, "percent_of_heat": 1.4}, {"branch": 10, "at": "q = (1/15, 2/15, 1/3)", "equivalent_wavevectors": 12, "frequency_cm-1": 99, "speed_km_per_s": 3.6, "lifetime_ps": 36, "percent_of_heat": 1.1}, {"branch": 9, "at": "q = (1/15, 0, 1/3)", "equivalent_wavevectors": 6, "frequency_cm-1": 43, "speed_km_per_s": 4.5, "lifetime_ps": 53, "percent_of_heat": 1.0}, {"branch": 9, "at": "q = (0, 1/15, 1/3)", "equivalent_wavevectors": 6, "frequency_cm-1": 43, "speed_km_per_s": 4.4, "lifetime_ps": 51, "percent_of_heat": 1.0}, {"branch": 10, "at": "q = (2/15, 1/15, 0)", "equivalent_wavevectors": 12, "frequency_cm-1": 99, "speed_km_per_s": 3.6, "lifetime_ps": 32, "percent_of_heat": 1.0}, {"branch": 10, "at": "q = (2/15, 1/15, 1/3)", "equivalent_wavevectors": 12, "frequency_cm-1": 99, "speed_km_per_s": 3.6, "lifetime_ps": 31, "percent_of_heat": 0.9}, {"branch": 12, "at": "q = (1/15, 1/15, 1/3)", "equivalent_wavevectors": 12, "frequency_cm-1": 83, "speed_km_per_s": 5.3, "lifetime_ps": 16, "percent_of_heat": 0.9}, {"branch": 2, "at": "q = (1/15, 0, 0)", "equivalent_wavevectors": 6, "frequency_cm-1": 25, "speed_km_per_s": 3.0, "lifetime_ps": 61, "percent_of_heat": 0.9}], "heat_capacity_weighted_anharmonic_linewidth_percent_of_frequency": 0.59, "cubic_forces_at_classical_thermal_displacements_percent_of_harmonic": 17, "four_phonon_percent_of_heat_carrying_phonons_scattering": 6, "tunnelling_percent_of_conductivity": 0}, "ground_state": {"method": "r²SCAN+rVV10", "program": "dft", "energy_above_hull_meV_per_atom": 94, "magnetic_order": "none"}, "notes_on_the_results": {"notes": ["In r²SCAN+rVV10 the crystal has no gap, or one of under 0.1 eV. Heat that electrons carry, which is most of a good metal's, is left out, and so is their scattering of phonons. In our test, InAs, InSb and black phosphorus, whose calculated gaps are under 0.1 eV, came within 13% of their measured conductivities. Cu, TiC and θ-TaN came within 15% of the lattice's part in published calculations that have that scattering, but W was 4 times as high. Al was about 2 to 3.5 times as high as published even without it. TiN, HfN, TaC and NbC, which were checked for their high values, were 4 to 9 times as high as published lattice parts.", "The conductivity would be 11% higher without four-phonon scattering, and 22% lower in the relaxation-time approximation.", "Our own correction for the longest sound waves, which phono3py's mesh samples poorly, gives 3% of the conductivity.", "By the fitted force constants, the lowest optical mode at Γ is 16 cm⁻¹, moving the atoms mostly perpendicular to c, with 32% of its kinetic energy on Se (16% on Se1 and 16% on Se2), 27% on Te (13% on Te2 and 13% on Te1), 21% on W (19% on W2) and 19% on Mo (19% on Mo2); and the lowest mode of the waves that double the cell, at A, is 8 cm⁻¹, moving the atoms mostly perpendicular to c, with 45% of its kinetic energy on W (29% on W2 and 16% on W1) and 40% on Te (20% on Te1 and 20% on Te2). Under 40 cm⁻¹ the fit can be off by tens of cm⁻¹, and can hide a weak instability. A mode can be low because its atoms are heavy, so these shares needn't show which atom is held most loosely.", "In its harmonic spectrum, by frozen waves, a mode at Γ or on the zone's boundary is too soft, beside the calculation's noise, to be sure of its frequency or that it's real.", "The remaining notes are on the crystal's structure and ground state.", "The crystal's relaxation moved far from the starting structure.", "Another structure of this formula, one from the Materials Project in space group P3m1 too but with its atoms arranged differently, lies 35 meV per atom below the crystal.", "The ground state's bands, in r²SCAN+rVV10, touch or overlap only slightly, and that functional can close a real gap.", "Spin–orbit coupling takes the ground state's density of states at the Fermi level from 0.06 to 0.08 per eV per atom."]}, "run_times": {"this_property": ["Drawing of randomly displaced supercells: 1 s on 4 vCPUs (Intel Xeon).", "r²SCAN+rVV10 single point, 122 runs: from 13 s (36 atoms, 24 k-points) to 92 s (60 atoms, 48 k-points) on 16 vCPUs, summing to 57 min.", "phono3py and FourPhonon, phonon Boltzmann transport with three-phonon scattering and randomly sampled four-phonon processes, after a fit of force constants to given forces (12 atoms, 675 three-phonon q-points): 4.6 min on 16 vCPUs (Intel Xeon).", "Together these used 16 vCPU-hours."]}}